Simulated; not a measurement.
{"formula": "NaBa3TaO6", "space_group": "R-3c", "property": "point defect", "of": {"defect": "Ta on Na's site"}, "method": {"name": "r²SCAN supercell at one k-point, searched from several starting structures in PBEsol, relaxed in VASP, given its energies by single points in our DFT code, corrected for its size, and set against HSE06's band edges", "program": "VASP 6.6.1 for the supercells' structures, with our DFT code for their energies, our DFT code for the band edges and the permittivity, and pydefect 0.10.1 for the correction", "known_error": "This sort of defect wasn't checked systematically, but donors' levels deeper than 0.1 eV were 0.4 eV from measured ones on average, and anion vacancies' 0.6 eV; formation energies were 0.5 eV off for Schottky and Frenkel pairs, nearly all in halides, and a like calculation of neutral oxygen vacancies was 0.8 eV off. All those tests but the oxygen vacancies' had VASP's energies for the supercells, and not our DFT code's. The cells weren't relaxed again in our DFT code, which would usually change the energies only slightly. A capture's relaxation and emission peak are more sensitive to that."}, "notes": ["Charges from +4 to −2 were calculated, in a supercell of 66 atoms whose images lie 10.3 Å apart. There, at one mean-value k-point, away from Γ, VASP relaxed 27 defect structures with PBEsol, and then, with r²SCAN, the best at each charge that the defect held. A relaxation stops, often at its first step in the second functional, once it is predicted to gain under 4 meV more in the first or 8 meV in the second, and that gain is counted. One that runs out of steps may have up to 50 meV left. The size correction (after Kumagai and Oba) uses a static permittivity of 15 to 22 by axis.", "The remaining notes are on the crystal's structure and ground state.", "In a wide-gap oxide of Ti, V, Nb, Ta, Mo or W, the gap in r²SCAN is typically 0 to 15% below the measured edge of absorption, by our tests."], "caution": "Some of these results are doubtful; see the notes after them.", "structure": {"cell": {"a": 10.296, "c": 11.936}, "sites": [["Na", "6a", 0, 0, 0.25], ["Ba", "18e", 0.3513, 0, 0.25], ["Ta", "6b", 0, 0, 0], ["O", "36f", 0.0202, 0.1683, 0.4021]], "relaxed_in": "r²SCAN", "starting_structure": "a calculated one from the Materials Project"}, "values": {"host_band_gap_eV": 4.92, "stable_charges": [4, 3, 2, 1, 0], "further_charges_may_be_stable": true, "transition_levels": [{"charges": "+4/+3", "above_valence_band_eV": null, "below_conduction_band_eV": null}, {"charges": "+3/+2", "above_valence_band_eV": null, "below_conduction_band_eV": null}, {"charges": "+2/+1", "above_valence_band_eV": 3.84, "below_conduction_band_eV": 1.08}, {"charges": "+1/0", "above_valence_band_eV": 4.33, "below_conduction_band_eV": 0.59}], "formation_energy_with_fermi_level_at_valence_band_top_eV": {"+4": null, "+3": -9.12, "+2": -5.5, "+1": -1.66, "0": 2.67}, "formation_energy_with_fermi_level_in_mid_gap_eV": null, "growth_for_these_energies": {"favours_the_defect": "most", "chemical_potentials_from_elements_at_0_K_eV": {"Ta": 0.0, "Na": -0.44}, "in_equilibrium_with": ["elemental Ta", "solid BaO from the Materials Project", "solid Ba₄Ta₂O₉ from the Materials Project"]}, "opposite_growth": {"chemical_potentials_from_elements_at_0_K_eV": {"Ta": -11.5, "Na": -1.48}, "in_equilibrium_with": ["O₂ gas at 1000 K and 1 bar", "solid BaO from the Materials Project", "solid Na₂O from the Materials Project"], "adds_to_formation_energy_eV": 10.46}, "unpaired_electrons": {"+4": 0, "+3": 1, "+2": 2, "+1": null, "0": 2}}, "ground_state": {"method": "r²SCAN", "program": "our DFT code", "energy_above_hull_meV_per_atom": 0, "magnetic_order": "none"}, "notes_on_the_results": {"notes": ["Aligned by the mean electrostatic potential, HSE06's valence-band top lies 0.72 eV below r²SCAN's, and its conduction-band bottom 0.35 eV above r²SCAN's, whose gap is 3.85 eV with the supercell's settings. These values leave out spin–orbit coupling, which hardly changes the ground state's gap. Unless it is said below, a deep level stays put while those edges move, so its depth changes by that edge's shift.", "The formation energies and levels are from single points in our DFT code with r²SCAN, at the same k-point, on the structures that VASP relaxed: the perfect cell's and the defect's at charges of +4, +3, +2, +1, 0, −1 and −2. The elements' energies are our DFT code's too, as the chemical potentials are. The structures, the spins, the orbitals that decide which states count and the relaxation that follows a capture are VASP's. So are r²SCAN's own gap and band edges above, and the energy by which the perfect crystal traps a carrier, which therefore compares only roughly with the energies here.", "At a charge of +4, it has 6 O at 2.03 Å, where Na had 6 O at 2.45 Å. At a charge of +3, with one unpaired electron and 71% of the atoms' spin on one Ta, it has 6 O at 2.06 to 2.12 Å, where Na had 6 O at 2.45 Å. At a charge of +2, with two unpaired electrons and 73% of the atoms' spin on one Ta, it has 6 O at 2.11 to 2.25 Å, where Na had 6 O at 2.45 Å. At a charge of +1, with three unpaired electrons and 71% of the atoms' spin on one Ta, it has 6 O at 2.24 Å, where Na had 6 O at 2.45 Å. At a charge of 0, with two unpaired electrons and 74% of the atoms' spin on one Ta, it has 6 O at 2.29 Å, where Na had 6 O at 2.45 Å.", "Where Ta has a partly filled d or f shell, its levels are less sure, since r²SCAN misplaces such a shell. The spin isn't settled, since with one unpaired electron the charge of +1 lies only about 0.08 eV higher than with three.", "The charge −1 misses being stable by 0.19 eV. But its electron is taken to move with the conduction-band bottom from r²SCAN to HSE06, which adds 0.35 eV, while those at −2 aren't, in much the same structure. So it may be stable, and its energy and levels aren't settled. Whether a charge more negative than 0 is stable isn't known, since that turns on an energy that this method can't give.", "These numbers aren't settled, and are only for information. With the Fermi level at the valence-band top, the formation energy came out at 7.69 eV at a charge of −1 and 12.33 eV at −2. Counted from the valence-band top, the runs put the level (0/−2) at 4.83 eV.", "O₂ is taken as no richer than at 1000 K and 1 bar, and all else is at 0 K. With the Fermi level near enough to the valence-band top its energy is below zero, so it would form until it had pushed the Fermi level back.", "The size correction reaches 1.8 eV, so the energy at a charge of +4 is less sure. The charge +2 is stable by only 0.11 eV, which is within this method's error, so it may not be stable at all. Each charge's spin was chosen at a k-point that splits degenerate levels, and in PBEsol unless another came close there, so a higher one may be the true one. Only the nearest neighbours are listed, so longer bonds may be left out. In such a compound of Ta, HSE06's gap may be too wide as well as too narrow, and the levels' depths err with it. The edges' error also passes into the formation energies of charged states, and of those with a shallow or localised carrier.", "At one or more charges, the potentials at the distant atoms, on which the correction for the supercell's size is aligned, disagree among themselves. So that correction is unusually uncertain there, and the values that it's likeliest to spoil aren't given."]}, "run_times": {"this_property": ["Our DFT code, r²SCAN single point (22 atoms, 32 k-points): 14 s on 4 vCPUs (Intel Xeon).", "Our DFT code, HSE06 single point with band energies (22 atoms, 3×3×3 k-mesh, bands at 1 k-point): 92 s on 16 vCPUs (Intel Xeon).", "Our DFT code, r²SCAN single point with band energies (22 atoms, 54 k-points, bands at 4 k-points): 16 s on 4 vCPUs (Intel Xeon).", "Our DFT code, r²SCAN DFPT Γ-point phonons, permittivity and Born charges with their ground state (22 atoms, 32 k-points, further k-points of its own for the field's response): 48 s on 16 vCPUs (AMD EPYC).", "pydefect, finite-size charge corrections, 31 runs: 2 to 4 s each on 4 vCPUs, summing to 80 s.", "Our DFT code, r²SCAN single point, 8 runs (66 atoms, 1 k-point): from 11 s to 1.7 min (spin-polarised, charged cell) on 4 vCPUs, summing to 9.0 min.", "Its runs, timed or not, include those on the perfect crystal, and any on an element, but not those behind its hull of competing phases."]}}